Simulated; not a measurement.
{"formula": "Rh3SnTe5", "space_group": "P2/m", "property": "band gap", "method": {"name": "HSE06, without phonons or spin–orbit coupling, but for the values that name the coupling", "program": "dft", "known_error": "In our tests HSE06 closed several narrow gaps, of up to 0.3 eV, and an optical one of 0.75 eV. A zero can also be false where the real crystal has a lower symmetry."}, "notes": ["The calculation keeps the crystal's symmetry, so it could miss a gap that needs orbitals or charges to order, or atoms to pair."], "structure": {"cell": {"a": 5.421, "b": 4.053, "c": 19.363, "beta": 90.75}, "sites": [["Rh", "1a", 0, 0, 0], ["Rh", "1h", 0.5, 0.5, 0.5], ["Rh", "2m", 0.0047, 0, 0.6667], ["Rh", "2n", 0.4944, 0.5, 0.8347], ["Sn", "2m", 0.229, 0, 0.211], ["Te", "2m", 0.2065, 0, 0.8768], ["Te", "2m", 0.2203, 0, 0.5437], ["Te", "2n", 0.2769, 0.5, 0.7141], ["Te", "2n", 0.2819, 0.5, 0.0459], ["Te", "2n", 0.2808, 0.5, 0.375]], "relaxed_in": "r²SCAN", "starting_structure": "a calculated one from the Alexandria database"}, "values": {"band_gap_eV": 0.0, "band_gap_with_spin_orbit_eV": 0.0}, "ground_state": {"method": "r²SCAN", "program": "dft", "energy_above_hull_meV_per_atom": 5, "band_gap_eV": 0.0, "band_gap_with_spin_orbit_eV": 0.0, "magnetic_order": "none"}, "notes_on_the_results": {"notes": ["When HSE06 is made self-consistent with spin–orbit coupling, there is still no gap."]}, "run_times": {"this_property": ["HSE06 single point with band energies (18 atoms, 50 k-points, bands at 14 k-points): 1.7 min on 32 vCPUs (Intel Xeon).", "HSE06 single point (18 atoms, 50 k-points): 95 s on 32 vCPUs (Intel Xeon).", "r²SCAN+SOC single point with band energies (18 atoms, 60 k-points, with a search for the band edges over many further k-points): 2.3 min on 16 vCPUs (Intel Xeon).", "HSE06+SOC single point with band energies (18 atoms, 50 k-points, bands at 3 k-points): 65 min on 8 vCPUs (Intel Xeon).", "Together these used 11 vCPU-hours."]}}